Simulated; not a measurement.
{"property": "binding of a point defect to a dislocation", "host": "GaAs", "host_structure": "zinc-blende", "dislocation": "perfect 60° dislocation", "burgers_vector": "1/2⟨110⟩, 4.01 Å long", "line": "⟨110⟩", "glide_plane": "{111}", "core": "Ga core", "form": "glide set, with a 5/7 ring and a single period (rings as seen along the line)", "defect": "Zn in place of Ga", "series": ["Substitutes for Ga, and its vacancy, at the perfect 60° dislocation (Ga core) in GaAs, by defect", "Zn in place of Ga at the dislocations of GaAs, by dislocation"], "definition": "The defect's energy in the perfect crystal less that at its best place found at the core, each over the same cell without it, so that a positive value means attraction. The defect is defined by the atoms added and removed, and may take any shape. The main value has the Fermi level at the middle of each method's own gap, and on each side the charge that HSE06 makes stable there, among those found. The cores' own bands keep their filling.", "cell": "A periodic cell of 576 atoms, 16.0 Å long along the line, has two straight dislocations of opposite sign. Each lies 20 Å from the nearest other, and the cell was strained to cancel its mean stress, except along the line. They were begun undissociated, and the cell is too small for widely split partials. The two cores are chemically unlike, and can carry opposite charges, which shifts each one's electrostatic potential. One dislocation takes the defect.", "method": "Plane-wave PAW DFT in our DFT code, at 0 K, with no vibrations or spin–orbit coupling. Every run has a cutoff of 330 eV (the middle of its fade, and below the program's default for many elements), with our DFT code's larger frozen core for As, and Gaussian smearing of 0.01 eV. r²SCAN relaxed the structures, at its own lattice. The values in HSE06 and a dielectric-dependent r²SCAN hybrid (8.6% exact exchange, which is 1/ε∞ in r²SCAN) are single points on those. Each supercell's energy follows our DFT code's search for lower electronic states, magnetic ones included. The reference is a perfect supercell of 576 atoms with the same length along the line. Forces are under 0.02 eV/Å, at the k-point (¼, ¼, ¼). Charged cells have Kumagai and Oba's correction, with r²SCAN's static permittivity (a mean of 13.7), and the two cells are aligned by the potential at the atoms farthest from the cores. A charge counts only where our own test finds its carriers bound to the defect, and not spread through the cell or along a core. A carrier that only a hybrid's own relaxation would trap is missed.", "search": "At the core the learned potential PET-MAD made 56 relaxations, from unlike sites and from random leaps. At each charge of the main search another learned potential relaxed 34 starts. DFT relaxed 15 structures: the lowest of those and some sites picked for their strain or bonding, and at other charges its own lowest and some with a bond opened. The perfect crystal was searched likewise, with 4 in DFT.", "known_errors": "This kind of calculation missed its small check against measurements. In Si, r²SCAN binds neutral O 44% and neutral B 90% more strongly than measured, and neutral Au 53% more weakly, though measurements average over sites. A weaker check of sites, mostly against images of nitride alloys, passed with 9 of 10: in eight cases in GaN, AlN and diamond (four from one experiment) r²SCAN puts the solute on the observed side of the core, as its size alone would, and in GaN it picks the dislocation that gathers more Al, but not the one that gathers more Mg. Binding energies in other hosts, and the charge levels, are unchecked. In 15 repeats, a cell with 1.8 times the atoms changed r²SCAN's binding by 0.025 eV (3%) on average, and by up to 0.08 eV (20%) for a charged dopant in GaAs. In 5, a longer line changed it by 0.016 eV (1%) on average. In 29 random cases, two searches from different seeds, one twice as wide and neither with exchanges of atoms, gave main values within 0.05 eV in 25. For a vacancy and an interstitial in SiC they differed by 0.6 and 0.7 eV (19 and 66%). In 6 cases the energy at some charge differed by over 0.1 eV, so the other charges and the levels are less sure. On 67 bindings in 14 semiconductors, r²SCAN in VASP differed by 0.024 eV (2%) on average, and at most by 0.18 eV (43%), for Cu in InP. That leaves out five in which VASP ended in another spin state, and those in which it gave no value. In 58 tests of r²SCAN, PBEsol and RPBE on small cells, these settings gave forces within 0.5% of those at 600 eV with the default cores.", "doubts": ["A charged defect's binding here includes the electrostatic potential of a charged line, which depends on the distance to the other core, and in a real crystal on its screening."], "charge": {"at_the_core": -1, "in_the_perfect_crystal": -1}, "binding_energy_eV": {"r²SCAN": 0.32, "HSE06": 0.37, "dielectric-dependent r²SCAN hybrid": 0.34}, "agreement": "All find attraction. They span 0.05 eV, or 15% of their mean size.", "second_code": {"about": "r²SCAN single points on the same structures and k-points, in VASP at 520 eV with its own PAW files and from the same starting moments, with the charge −1 on both sides.", "binding_eV": {"VASP": 0.34, "our DFT code": 0.32}}, "by_charge": {"+1": {"r²SCAN at the core": "leaves holes in a band", "r²SCAN in the perfect crystal": "leaves holes in a band"}, "0": {"r²SCAN at the core": "leaves holes in a band", "r²SCAN in the perfect crystal": "leaves holes in a band"}, "−1": {"r²SCAN at the core": "4 As at 2.45–2.56 Å, 0.0 μB", "r²SCAN in the perfect crystal": "4 As at 2.43–2.44 Å, 0.0 μB", "binding_eV": {"r²SCAN": 0.32, "HSE06": 0.37}}}, "charge_levels": {"about": "Transitions between the charges that count, in eV above the perfect crystal's valence edge, so with no shallow, hydrogen-like ones. HSE06 has only the charges that r²SCAN makes stable in or near its gap, at the core or in the crystal. The core's are given only within the window in which the clean core stays neutral, as judged by the clean array's bands and by opening or forming a bond to trap two carriers, with like trials of one.", "r²SCAN": {"crystal's_gap": 0.96, "in_the_perfect_crystal": "none found", "window": [0.16, 0.72], "at_the_core": "none found", "binding_eV_with_the_Fermi_level_at_the_window's_ends": [0.32, 0.32]}, "HSE06": {"crystal's_gap": 1.36, "in_the_perfect_crystal": "none found", "window": [0.17, 1.08], "at_the_core": "none found", "binding_eV_with_the_Fermi_level_at_the_window's_ends": [0.37, 0.37]}}, "by_place": {"about": "r²SCAN's binding at each unlike place that it relaxed, with the charge −1 there and in the perfect crystal.", "columns": ["x from the core's middle (Å)", "y", "the clean site's volume (% over the crystal's)", "nearest atoms", "binding (eV)"], "rows": [[-1.4, -2.7, 8.7, "4 As at 2.45–2.56 Å", 0.32], [2.4, -2.7, 10.3, "4 As at 2.45–2.63 Å", 0.31], [-3.3, 0.6, -1.1, "4 As at 2.40–2.54 Å", 0.25], [-0.2, 0.9, 16.6, "2 As + 1 Ga at 2.34–2.44 Å", 0.14], [-9.5, -9.4, 0.2, "4 As at 2.43–2.44 Å", -0.02, "between the dislocations"], [2.2, 0.8, -1.6, "3 As + 1 Ga at 2.37–2.47 Å", -0.07], [1.7, 4.0, -6.6, "4 As at 2.37–2.42 Å", -0.24]]}, "structures_in_r²SCAN": {"about": "Of the main states. Atoms are given in Å from the guest, with z along the line, and at the core y normal to {111}. The crystal's nearest neighbours are 2.45 Å apart. A Löwdin charge depends on its basis, and suits only a comparison of the two places.", "clean_core": {"period_ang": 4.01, "in_8.02_ang_of_line": {"rings_of_3_4_5_or_7_atoms": {"5": 2, "7": 6}, "atoms_without_their_four_usual_neighbours": {"Ga bonded to 2 As and 1 Ga": 2, "Ga bonded to 3 As and 1 Ga": 2}}, "shortest_and_longest_bonds_ang": {"Ga–As": [2.38, 2.65], "Ga–Ga": [2.42, 2.42]}, "least_and_greatest_bond_angle_deg": [93, 143]}, "at_the_core": {"ang_from_the_core's_middle": 3.1, "side": "away from the extra half-plane (stretched)", "clean_site's_Voronoi_volume_percent_over_the_crystal's": 8.7, "clean_site's_neighbours": {"As": 4}, "electron's_potential_energy_at_the_clean_site_over_the_far_atoms'_eV": -0.25, "nearest_atoms": "4 As at 2.45–2.56 Å", "ang_off_its_site": 0.03, "host_atoms_that_moved_over_0.3_bonds": 0, "Lowdin_charge_e": 1.22, "moment_added_to_the_cell_muB": 0.0, "charge_correction_eV": 0.05, "atoms": ["Zn 0.00 0.00 0.00", "As 1.37 -0.64 -1.93", "As -2.35 -0.85 -0.07", "As -0.72 2.41 -0.38", "As 1.39 -0.65 2.05", "Ga 1.25 3.68 -0.08", "Ga 1.34 -3.17 -1.87", "Ga 0.01 0.00 3.97", "Ga 0.02 0.01 -3.99", "Ga -2.27 -3.31 0.04", "Ga 1.35 -3.18 2.15", "Ga -3.65 -0.10 1.85", "Ga -1.92 3.29 1.55", "Ga -3.64 -0.10 -2.09", "Ga 3.87 0.02 -1.66", "As -0.70 2.42 3.62"]}, "in_the_perfect_crystal": {"nearest_atoms": "4 As at 2.43–2.44 Å", "ang_off_its_site": 0.0, "host_atoms_that_moved_over_0.3_bonds": 0, "Lowdin_charge_e": 1.26, "moment_added_to_the_cell_muB": 0.0, "charge_correction_eV": 0.06, "atoms": ["Zn 0.00 0.00 0.00", "As 1.15 -0.81 1.99", "As 1.15 -0.81 -1.99", "As 0.00 2.44 0.00", "As -2.30 -0.81 0.00", "Ga 0.02 -0.02 3.99", "Ga 3.44 -0.02 2.01", "Ga 1.16 -3.24 2.01", "Ga 0.02 -0.02 -3.99", "Ga 2.28 3.27 0.00", "Ga -1.14 3.27 1.97", "Ga -2.33 -3.24 0.00", "Ga -3.47 -0.02 1.97", "Ga 3.44 -0.02 -2.02", "Ga 1.16 -3.24 -2.02", "Ga -1.14 3.27 -1.98", "Ga -3.47 -0.02 -1.98"]}}, "run_times": ["r²SCAN relaxation of the host alone in the dipole's cell, with a search for lower electronic states, in our DFT code (576 atoms): 45 s on one H200.", "a search of a defect's sites and shapes, with the learned potential PET-MAD, 2 runs (576 atoms): 152 to 178 s each on 16 vCPUs (Intel Xeon).", "r²SCAN relaxation of the defect in the dipole's cell, with a search for lower electronic states, in our DFT code, 15 runs (576 atoms): 46 to 105 s each on one H100.", "relaxations with a learned potential, and not DFT, 6 runs (576 atoms): 2 to 8 s each on one shared H100.", "HSE06 single point of the defect in the dipole's cell, with a search for lower electronic states, in our DFT code (576 atoms): 100 s on one H100.", "HSE06 single point of the host alone in the dipole's cell, with a search for lower electronic states, in our DFT code (576 atoms): 92 s on one H200.", "r²SCAN relaxation of carriers that the clean core traps, in the dipole's cell, with a search for lower electronic states, in our DFT code, 5 runs (576 atoms): 67 to 129 s each on one H100.", "r²SCAN relaxation of carriers that the clean core traps, in the dipole's cell, with a search for lower electronic states, in our DFT code (576 atoms): 73 s on one H200.", "dielectric-dependent r²SCAN hybrid single point of the defect in the dipole's cell, with a search for lower electronic states, in our DFT code (576 atoms): 127 s on one H100.", "dielectric-dependent r²SCAN hybrid single point of the host alone in the dipole's cell, with a search for lower electronic states, in our DFT code (576 atoms): 111 s on one H200.", "r²SCAN relaxation of the host alone in the perfect supercell, with a search for lower electronic states, in our DFT code (576 atoms): 41 s on one H100.", "r²SCAN relaxation of the defect in the perfect supercell, with a search for lower electronic states, in our DFT code, 4 runs (576 atoms): 44 to 91 s each on one H100.", "HSE06 single point of the defect in the perfect supercell, with a search for lower electronic states, in our DFT code (576 atoms): 99 s on one H100.", "HSE06 single point of the host alone in the perfect supercell, with a search for lower electronic states, in our DFT code (576 atoms): 87 s on one H200.", "dielectric-dependent r²SCAN hybrid single point of the defect in the perfect supercell, with a search for lower electronic states, in our DFT code (576 atoms): 128 s on one H100.", "dielectric-dependent r²SCAN hybrid single point of the host alone in the perfect supercell, with a search for lower electronic states, in our DFT code (576 atoms): 114 s on one H200."]}